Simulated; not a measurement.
{"material": "A free film of monoclinic (P2₁/c) Hf0.5Zr0.5O2 with (010) faces, 6 layers of cations thick, at its crystal's own lattice, with 2 × (O added as a peroxide) on each face of the cell", "series": ["A free film of monoclinic (P2₁/c) Hf0.5Zr0.5O2 with (010) faces, 6 layers of cations thick, at its crystal's own lattice, with both faces ended alike. What changes is the ending.", "A free film of Hf0.5Zr0.5O2 with faces that come from the fluorite cube's {100}, 6 layers of cations thick, at its crystal's own lattice, with 2 × (O added as a peroxide) on each face of the cell. What changes is the phase and its face.", "A free film of a compound in the phase monoclinic (P2₁/c) with (010) faces, 6 layers of cations thick, at its crystal's own lattice, with 2 × (O added as a peroxide) on each face of the cell. What changes is the compound.", "A free film of monoclinic (P2₁/c) Hf0.5Zr0.5O2 with (010) faces, 6 layers of cations thick, at its crystal's own lattice, with n × (O added as a peroxide) on each face of the cell. What changes is the number n."], "method": "Plane-wave PAW DFT in VASP 6.6.1, with static nuclei and a 600 eV cutoff, on a neutral periodic film of Zr6Hf6O28 with 14 Å of vacuum and a dipole correction. It was cut from the crystal's r²SCAN+rVV10 structure (indexed on a cell of 5.107, 5.209 and 5.268 Å at 90.0°, 99.2° and 90.0°), with a face of 5.107 × 5.268 Å at 80.8°. Hf and Zr fill alternate planes, which cross the film. Energies are on a 2×2 k-mesh that is shifted off Γ. Levels are on a 2×2 one with Γ, which can miss a band's edge, and so are HSE06's energies, as differences from r²SCAN+rVV10's. One-shot HSE06 is HSE06's energy and levels on r²SCAN+rVV10's orbitals, without self-consistency. There is no vibrational energy, substrate or electrode. The learned potential PET-MAD, with an electrostatic term of ours, relaxed 818 arrangements of a face on 1 cut of the crystal, with the inside held, and then 34 whole films. With its steps, r²SCAN+rVV10 relaxed 1 structure. No larger cell was searched, and no other phase unless the film fell into it. Every atom was free, with no symmetry. The other functionals' values are single points on that structure and on its crystal's. By our own marks, a film keeps its phase if at most a twentieth of its middle layers' bonds break, as few are new, and as vectors they lie within 0.42 Å of the crystal's on average. A bond that moves by over 1.2 Å counts as broken.", "known_errors": ["We have no measured energy for this sort of ending.", "The crystals' ionisation energies in HSE06, one-shot or self-consistent, against 9 from photoemission on oxides and GaN: 7% off on average (our mark is 10%), and 3 are too large in size; the changes between them are 71% off (mark 50%), and 24 of 27 go the right way. This missed our marks.", "A search with twice the effort, from another seed, found a lower form, by over 0.02 J/m², in 3 of 34 films with an ending or moved ions that keep their phase. The largest gain was 0.09 J/m², or 8% of their mean surface energy.", "The records give the forms so found, but a film with no such start may have missed as much.", "In PBEsol, Quantum ESPRESSO's energies for each area differ from VASP's by 1.1% on average, in 82 of our bare films.", "On average over the 306 of our bare Hf0.5Zr0.5O2 films that had both, one-shot HSE06 differs from self-consistent HSE06 by 0.2% in the energy for each area, +0.05 eV (+0.6%) in the ionisation energy and +0.13 eV (+2.4%) in the gap."], "thickness_at_the_crystal's_density_nm": 1.56, "r²SCAN+rVV10_phase": "Of the 42 bonds that its middle has as cut, it has broken 2, and it has made 0 new. As vectors they lie 0.27 Å from the crystal's. The coordination there is 6.7. So it keeps its phase.", "energies": {"about": "The film's energy over that of its crystal and the gases, for the area of its two faces, so it's their mean. The cell takes up 2 O2, as free molecules at 0 K.", "surface_energy_J_per_m2": {"r²SCAN+rVV10": 1.617, "r²SCAN": 1.545, "PBEsol": 1.285, "LDA": 1.138, "one-shot HSE06": 1.641, "HSE06": 1.632, "spread_as_percent_of_the_main_value": 31}, "the_compound's_usual_phase": "monoclinic (P2₁/c)", "the_film's_energy_over_that_phase's_crystal_and_the_gases_meV_per_cation": {"r²SCAN+rVV10": 446.7, "r²SCAN": 426.9, "PBEsol": 355.1, "LDA": 314.4, "one-shot HSE06": 453.4, "HSE06": 451.1}, "coverage": "7.53 × (O added as a peroxide) per nm²", "energy_of_the_change_from_the_bare_film_eV": {"for": "each (O added as a peroxide)", "r²SCAN+rVV10": -0.059, "r²SCAN": 0.067, "PBEsol": -0.092, "LDA": -0.422, "one-shot HSE06": 0.236, "HSE06": 0.23, "methods_agree_on_the_sign": "no"}}, "r²SCAN+rVV10_stress": {"about": "The film's stress beyond its crystal's, as the mean of its two faces. It's positive where a face would shrink, and x is along the cell's first axis.", "surface_stress_N_per_m": {"xx": -0.53, "yy": 4.38, "xy": -1.15}}, "levels_eV": {"the_top's_vacuum_over_the_bottom's": {"r²SCAN+rVV10": 0.02, "r²SCAN": 0.02, "PBEsol": 0.03, "LDA": 0.02, "HSE06": 0.02}, "about_the_edges": "Against the vacuum beside each face. The film's own edges are its last filled and first empty levels, wherever in the film they lie. The crystal's edges are those of the bulk, placed by the mean potential at the middle layers' cations, so they leave out surface states and confinement.", "the_film's_own_edges": {"r²SCAN+rVV10": {"top": {"ionisation_energy": 7.72, "electron_affinity": 4.09}, "bottom": {"ionisation_energy": 7.7, "electron_affinity": 4.07}, "gap": 3.63}, "one-shot HSE06": {"top": {"ionisation_energy": 8.61, "electron_affinity": 3.61}, "bottom": {"ionisation_energy": 8.59, "electron_affinity": 3.59}, "gap": 5.01}, "HSE06": {"top": {"ionisation_energy": 8.63, "electron_affinity": 3.76}, "bottom": {"ionisation_energy": 8.61, "electron_affinity": 3.74}, "gap": 4.87}}, "the_crystal's_edges": {"r²SCAN+rVV10": {"top": {"ionisation_energy": 8.19, "electron_affinity": 3.92}, "bottom": {"ionisation_energy": 8.17, "electron_affinity": 3.9}, "gap": 4.27}, "one-shot HSE06": {"top": {"ionisation_energy": 8.92, "electron_affinity": 3.47}, "bottom": {"ionisation_energy": 8.9, "electron_affinity": 3.45}, "gap": 5.45}, "HSE06": {"top": {"ionisation_energy": 8.97, "electron_affinity": 3.62}, "bottom": {"ionisation_energy": 8.96, "electron_affinity": 3.61}, "gap": 5.35}}, "change_in_the_crystal's_ionisation_energy_from_the_bare_film_as_the_faces'_mean": {"r²SCAN+rVV10": 0.02, "one-shot HSE06": 0.02, "HSE06": 0.06, "methods_agree_on_the_sign": "too close to tell"}, "a_triplet's_energy_over_this_state_in_r²SCAN+rVV10": "about 4.1. "}, "r²SCAN+rVV10_structure": {"about": "Coordinations are Hoppe's effective ones, with their weighted bond lengths. An anion's charge is Bader's, with its hydrogens'. A face's anions are those down to 1.2 Å under its outer layer of cations.", "space_group_within_0.05_A": "P1", "its_cut_leaves_two_like_faces": true, "the_crystal": {"coordination": 6.7, "bond_A": 2.134, "bader_charge_e": 2.66, "anions": ["4 O on 3 cations at 2.09 Å, -1.31 e", "4 O on 4 cations at 2.20 Å, -1.36 e"]}, "layers_of_cations_from_the_top": {"coordination": [8.0, 6.8, 6.7, 6.7, 6.8, 7.9], "bond_A": [2.176, 2.144, 2.128, 2.129, 2.142, 2.175], "bader_charge_e": [2.64, 2.66, 2.66, 2.66, 2.66, 2.64]}, "spacings_between_them_A": [2.363, 2.645, 2.587, 2.648, 2.36], "their_changes_from_the_crystal's_percent": [-9.3, 1.6, -0.7, 1.7, -9.4], "each_face's_anions_and_any_foreign_ones_inside": {"top": ["2 O on 4 cations at 2.20 Å, -1.35 e", "4 O of a peroxide on 2 cations at 2.16 Å, -0.65 e"], "bottom": ["2 O on 4 cations at 2.20 Å, -1.35 e", "4 O of a peroxide on 2 cations at 2.16 Å, -0.65 e"]}, "cell_A": [[5.107, 0.0, 0.0], [0.842, 5.201, 0.0], [0.0, 0.0, 28.9]], "fractional_positions": {"O": "0.5834 0.5942 0.7578; 0.0936 0.0847 0.7577; 0.3881 0.4128 0.7571; 0.8989 0.9021 0.7570; 0.9915 0.4993 0.6880; 0.4926 0.9965 0.6864; 0.4987 0.4991 0.6689; 0.9906 0.0092 0.6672; 0.0933 0.6185 0.6038; 0.5366 0.0186 0.5952; 0.5998 0.5334 0.5820; 0.0569 0.1422 0.5783; 0.9346 0.8506 0.5148; 0.4415 0.0314 0.5024; 0.4415 0.5361 0.4982; 0.9304 0.3540 0.4847; 0.0490 0.6401 0.4205; 0.6110 0.0404 0.4201; 0.5338 0.5284 0.4049; 0.1048 0.1104 0.3955; 0.9924 0.5081 0.3326; 0.5039 0.9896 0.3320; 0.4926 0.4959 0.3138; 0.9952 0.9911 0.3120; 0.8938 0.4026 0.2434; 0.3971 0.9018 0.2432; 0.5930 0.0828 0.2426; 0.0881 0.5854 0.2422", "Zr": "0.7423 0.2480 0.7193; 0.2400 0.2586 0.6356; 0.7237 0.2285 0.5374; 0.2810 0.2999 0.4478; 0.7465 0.2356 0.3640; 0.2454 0.2464 0.2818", "Hf": "0.2429 0.7513 0.7171; 0.7424 0.7377 0.6372; 0.2818 0.7983 0.5524; 0.7241 0.7282 0.4629; 0.2396 0.7527 0.3634; 0.7444 0.7433 0.2824"}}, "run_times": ["a crystal's r²SCAN+rVV10 relaxation in VASP, with steps from PET-MAD, 5 runs (12 to 24 atoms): 246 to 776 s each on 16 vCPUs (AMD EPYC, Intel Xeon).", "a search of the faces with the learned potential PET-MAD, 5 runs (36 to 40 atoms): 128 to 451 s each on 16 vCPUs (AMD EPYC, Intel Xeon).", "a film's r²SCAN+rVV10 relaxation in VASP, with steps from PET-MAD, 2 runs (36 to 40 atoms): 516 to 775 s each on 16 vCPUs (AMD EPYC, Intel Xeon).", "relaxations with the learned potential PET-MAD, 3 runs (36 to 40 atoms): 21 to 50 s each on 8 vCPUs (AMD EPYC, Intel Xeon).", "a film's single points in VASP, in r²SCAN+rVV10, r²SCAN, PBEsol and the LDA, with Bader's charges by critic2, 2 runs (36 to 40 atoms): 551 to 613 s each on 16 vCPUs (AMD EPYC, Intel Xeon).", "a film's r²SCAN+rVV10 single point in VASP, as a triplet (40 atoms): 1,815 s on 16 vCPUs (AMD EPYC).", "a film's one-shot HSE06 single point in VASP, after one in r²SCAN+rVV10, 2 runs (36 to 40 atoms): 365 to 432 s each on 16 vCPUs (AMD EPYC, Intel Xeon).", "a film's HSE06 single point in VASP, after one in r²SCAN+rVV10, 2 runs (36 to 40 atoms): 1,974 to 3,186 s each on 32 vCPUs (AMD EPYC, Intel Xeon).", "a crystal's single points in VASP, in r²SCAN+rVV10, r²SCAN, PBEsol and the LDA, with Bader's charges by critic2 (12 atoms): 145 s on 8 vCPUs (Intel Xeon).", "a crystal's one-shot HSE06 single point in VASP, after one in r²SCAN+rVV10, 2 runs (12 atoms): 94 to 210 s each on 8 vCPUs (AMD EPYC, Intel Xeon).", "a crystal's HSE06 single point in VASP, after one in r²SCAN+rVV10 (12 atoms): 1,157 s on 16 vCPUs (AMD EPYC).", "a crystal's single points in VASP, in r²SCAN+rVV10, r²SCAN, PBEsol and the LDA, with Bader's charges by critic2 (12 atoms): 322 s on 16 vCPUs (AMD EPYC).", "a crystal's HSE06 single point in VASP, after one in r²SCAN+rVV10 (12 atoms): 929 s on 32 vCPUs (AMD EPYC).", "a molecule's r²SCAN+rVV10 relaxation in VASP, with steps from PET-MAD, and its single points in the other functionals (2 atoms): 832 s on 16 vCPUs (AMD EPYC)."]}